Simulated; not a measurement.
{"formula": "Zr2NiRuBi2", "space_group": "I-42d", "property": "orbital make-up of the electronic states", "method": {"name": "r²SCAN, with Löwdin's projections of the states", "program": "our DFT code", "known_error": "In our tests on 61 crystals, our DFT code and VASP agreed within 0.05 eV on a centre and 1 point on a share nine times in ten, but another choice of orbitals often changes a share by 10 to 60% of itself, and typically moves a centre by 0.1 eV, or by 0.3 for an early metal's d and 0.7 for a metal's p."}, "notes": ["Our DFT code projects the states on free atoms' orbitals, made orthogonal by Löwdin's method, and our own script averages over energy, so counts and shares are approximate.", "A shell's centre is the mean energy of the middle 80% of its filled states, over all its element's atoms, and its marks are the means around their 10% and 90% points. Its count includes its share of the bonds, so a formally empty shell has one too.", "Energies are from the valence-band top, and states are counted down to −12 eV, or −17 for Zr 4d, Bi 6s and Bi 6p. A shell may have gaps between its marks, so its centre is a mean and needn't be a level. Weight in a distant band can pull a mark far out, and the centre too.", "The shares of the highest filled and the lowest empty state are means over any states that are degenerate with them. Those within 0.3 eV can differ, since a flatter band nearby can outweigh that state.", "The rest of the states lies in shells that aren't named, such as most elements' outer s, or in no orbital, as between the atoms. Most metals' empty p shells aren't projected on, so their neighbours' counts and shares take in part of that weight.", "These states are calculated without spin–orbit coupling, which would split Bi 6p.", "The remaining notes are on the crystal's structure and ground state.", "Without spin–orbit coupling, the gap in r²SCAN of a compound of Pb, Bi or Po can be far wider than the real one, as it is in PbTe and Bi₂Te₃."], "structure": {"cell": {"a": 6.333, "c": 12.638}, "sites": [["Zr", "8d", 0.2538, 0.25, 0.125], ["Ni", "4a", 0, 0, 0], ["Ru", "4b", 0, 0, 0.5], ["Bi", "8d", 0.7592, 0.25, 0.125]], "relaxed_in": "r²SCAN", "starting_structure": "a calculated one from the Open Quantum Materials Database"}, "values": {"filled_shells": {"Zr 4d": {"electrons_per_atom": 3.0, "centre_eV": -2.02, "lower_mark_eV": -5.3, "upper_mark_eV": -0.5}, "Ni 3d": {"electrons_per_atom": 8.9, "centre_eV": -2.1, "lower_mark_eV": -3.3, "upper_mark_eV": -1.4}, "Ru 4d": {"electrons_per_atom": 7.6, "centre_eV": -1.93, "lower_mark_eV": -3.8, "upper_mark_eV": -0.7}, "Bi 6s": {"electrons_per_atom": 1.6, "centre_eV": -11.5, "lower_mark_eV": -11.9, "upper_mark_eV": -9.2}, "Bi 6p": {"electrons_per_atom": 3.6, "centre_eV": -3.35, "lower_mark_eV": -5.1, "upper_mark_eV": -0.9}}, "shares_within_0.3_eV_of_the_valence_band_top_percent": {"Zr 4d": 54, "Ru 4d": 22, "Bi 6p": 15, "Ni 3d": 3, "the rest": 6}, "shares_within_0.3_eV_of_the_conduction_band_bottom_percent": {"Zr 4d": 53, "Ni 3d": 20, "Ru 4d": 13, "Bi 6p": 11, "the rest": 3}, "shares_of_the_highest_filled_state_percent": {"Zr 4d": 69, "Bi 6p": 14, "Ru 4d": 9, "Ni 3d": 2, "the rest": 6}, "shares_of_the_lowest_empty_state_percent": {"Zr 4d": 50, "Ni 3d": 25, "Ru 4d": 13, "Bi 6p": 9, "Bi 6s": 1, "the rest": 3}}, "ground_state": {"method": "r²SCAN", "program": "our DFT code", "energy_above_hull_meV_per_atom": 0, "magnetic_order": "none"}, "run_times": {"this_property": ["Our DFT code, r²SCAN single point with density of states (12 atoms, 5×5×5 k-mesh, 10×10×10 k-mesh for the density of states): 40 s on 16 vCPUs (AMD EPYC)."]}}